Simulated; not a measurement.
{"formula": "Cs2GaTiBr6", "space_group": "Immm", "property": "band gap", "method": {"name": "HSE06, without phonons or spin–orbit coupling", "program": "dft", "known_error": "In our tests on 44 magnetic insulators of 3d metals, HSE06 missed the measured gap, mostly an edge of absorption, by 0.7 eV on average, and was usually too wide."}, "notes": ["Whether the gap is direct is judged in the zone of the magnetic cell, which is twice as large as the crystal's primitive cell and folds its bands.", "HSE06 can hold up moments and open a false gap in a compound that is really a metal, as many with one d electron or a mixed valence are.", "The remaining notes are on the crystal's structure and ground state.", "r²SCAN+U+rVV10 can choose the wrong magnetic order, or give one to a crystal that really has none.", "A U can give moments to a compound with one d electron that really has none, as it does the metal SrVO₃, and VO₂, whose ions really pair.", "With a U, an order of the d orbitals can distort a crystal far more than it really does."], "structure": {"cell": {"a": 7.78, "b": 7.827, "c": 11.083}, "sites": [["Cs", "4i", 0, 0, 0.2506], ["Ga", "2b", 0, 0.5, 0.5], ["Ti", "2d", 0.5, 0, 0.5], ["Br", "4j", 0.5, 0, 0.2642], ["Br", "8n", 0.2336, 0.2645, 0]], "relaxed_in": "r²SCAN+U+rVV10 (U = 1.4 eV on Ti)", "starting_structure": "a calculated one from the Alexandria database"}, "values": {"band_gap_eV": 2.4, "gap_type": "indirect", "least_direct_gap_eV": 2.44, "sizes_of_the_largest_moments_within_atomic_spheres_μB": {"Ti": 0.88}}, "ground_state": {"method": "r²SCAN+U+rVV10", "program": "dft", "energy_above_hull_meV_per_atom": 54, "band_gap_eV": 1.68, "magnetic_order": "antiferromagnetic"}, "notes_on_the_results": {"notes": ["The remaining notes are on the crystal's structure and ground state.", "The crystal's structure is within 0.1 Å of space group Fm-3m.", "The crystal's relaxation began in space group Fm-3m with 10 atoms in the primitive cell, and didn't keep that symmetry.", "The spins lie 7.8 Å or more apart and hardly couple, so they would be paramagnetic at all but the lowest temperatures."]}, "run_times": {"this_property": ["HSE06 single point with band energies (20 atoms, 15 k-points, bands at 6 k-points, spin-polarised): 52 s on 32 vCPUs (Intel Xeon)."]}}